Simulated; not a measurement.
{"material": "amorphous Sn₀.₆Zr₀.₄O₂ on 4H-SiC", "family": "amorphous insulators on GaN and silicon carbide", "design": {"channel": "4H-SiC", "host": "Sn", "guest": "Zr", "share": 0.4, "nitrogen": 0}, "what": "one cell of amorphous Sn₀.₆Zr₀.₄O₂", "formula": "Sn21Zr14O70", "method": "Quenched from the melt with the learned potential PET-MAD, which also gave the vibrations, and relaxed with its cell in r²SCAN (our DFT code). The gap with vibrations is from one snapshot, so its difference from the gap at rest is noisy. A gap is at Γ. It passes over one filled level for every 20 anions, and up to as many empty ones that are spread over fewer than ten atoms. The optical permittivity is from r²SCAN in VASP.", "check_against_measurements": {"summary": "Barriers for holes were compared with 18 photoemission values from three groups, mostly of simple oxides on GaN. A change of insulator within one group's values was 0.63 eV off, against 1.03 eV for predicting no change, but among the metal oxides alone it was hardly better than predicting no change. Barriers for electrons failed the same check (1.6 eV off, no better than no change), and oxynitrides, the interface's own dipole and the other properties are unchecked.", "properties": {"barrier for holes": {"bar": "missed, with an error in a change of 0.63 eV, where 0.5 was allowed and predicting no change gives 1.03", "least_change_taken_as_resolved": "0.65 eV"}}, "failed": {"barrier for electrons": "an error in a change of 1.63 eV, against a bar of 0.50 and 1.60 for predicting no change"}}, "known_limit": "Against 12 measured cases on GaN and SiC, ten of this method's conduction edges were within about 0.8 eV, as often high as low. MgO's was about 3 eV too low, and that of an oxide of Al and Ti 1.5 eV too high. So a change in the barrier for electrons between insulators was no better than predicting none.", "caveats": ["By our own rule, a cell is partly crystallised if its cations' strongest Bragg peak is over half a perfect crystal's. Glassy ones have 0.15 to 0.4 of it, and some lie between.", "The hybrid's gaps of these glasses can miss those of real films by about 2 eV either way. Silica's is 9.9 eV against a measured 8.9 (Afanas'ev and Stesmans, 2000), and MgO's barriers on GaN are 2.3 eV for holes and 0.1 for electrons, against a measured 1.2 and 2.8 (Supardan and colleagues, 2019)."], "quench_ps": 14.4, "partly_crystallised": false, "density_g_cm3": 5.454, "optical_permittivity_zz": 3.916, "gap_ev": {"r2scan": 2.81, "hse06": 3.839, "dielectric_dependent_pbe0": 4.633, "dielectric_dependent_pbe0_with_vibrations": 4.284}, "cations": {"Sn": {"anions_around": 5.619, "median_bond_angstrom": 2.065}, "Zr": {"anions_around": 6.143, "median_bond_angstrom": 2.121}}, "largest_force_left_ev_angstrom": 0.034, "structure_from_learned_potential": {"lattice_angstrom": [[11.412, 0.0, 0.0], [0.0, 11.412, 0.0], [0.0, 0.0, 11.412]], "sites_fractional": [["O", 0.6698, 0.2654, 0.6296], ["O", 0.4171, 0.8766, 0.5706], ["O", 0.3761, 0.6571, 0.5008], ["O", 0.1246, 0.8765, 0.17], ["O", 0.665, 0.7795, 0.0505], ["O", 0.3751, 0.7556, 0.901], ["O", 0.0193, 0.7858, 0.783], ["Zr", 0.1337, 0.8533, 0.3422], ["Zr", 0.6429, 0.1579, 0.4741], ["O", 0.7433, 0.5591, 0.8681], ["Sn", 0.8585, 0.3483, 0.1515], ["O", 0.1906, 0.1436, 0.9433], ["O", 0.4357, 0.3618, 0.5774], ["Zr", 0.8394, 0.9774, 0.4495], ["Zr", 0.2377, 0.1257, 0.3057], ["O", 0.8544, 0.6349, 0.4206], ["Sn", 0.9284, 0.7057, 0.5558], ["O", 0.3367, 0.533, 0.1702], ["O", 0.6506, 0.1987, 0.1034], ["O", 0.9793, 0.4503, 0.0854], ["Sn", 0.831, 0.1981, 0.7059], ["Sn", 0.3771, 0.8898, 0.0519], ["Sn", 0.6622, 0.8146, 0.2286], ["O", 0.1024, 0.1113, 0.2062], ["O", 0.0144, 0.5397, 0.8254], ["O", 0.7693, 0.1051, 0.3397], ["Sn", 0.8353, 0.8527, 0.0211], ["O", 0.5072, 0.7927, 0.3268], ["O", 0.0417, 0.5685, 0.5729], ["O", 0.251, 0.9695, 0.4063], ["Sn", 0.4448, 0.7545, 0.717], ["O", 0.4923, 0.0065, 0.0024], ["O", 0.3341, 0.2432, 0.785], ["O", 0.2952, 0.4598, 0.9285], ["Zr", 0.3773, 0.6001, 0.0024], ["O", 0.7995, 0.8245, 0.8454], ["Sn", 0.3362, 0.0294, 0.5668], ["O", 0.2304, 0.4826, 0.6171], ["O", 0.2265, 0.9125, 0.9615], ["Sn", 0.3054, 0.284, 0.9567], ["O", 0.0865, 0.7768, 0.5117], ["O", 0.3251, 0.4639, 0.3871], ["O", 0.7477, 0.0061, 0.9996], ["Zr", 0.1086, 0.0153, 0.0632], ["Sn", 0.9159, 0.9398, 0.7687], ["Sn", 0.2056, 0.6481, 0.5438], ["Sn", 0.8857, 0.6631, 0.8353], ["O", 0.5432, 0.561, 0.3783], ["O", 0.8793, 0.8726, 0.6032], ["O", 0.6512, 0.9926, 0.519], ["Zr", 0.106, 0.4727, 0.9698], ["O", 0.989, 0.1063, 0.7541], ["Sn", 0.4992, 0.2577, 0.7094], ["Zr", 0.4923, 0.1325, 0.1694], ["O", 0.7281, 0.8328, 0.3925], ["O", 0.107, 0.3386, 0.8376], ["O", 0.7228, 0.4174, 0.0603], ["O", 0.1896, 0.3443, 0.0838], ["O", 0.1655, 0.3027, 0.3543], ["O", 0.1303, 0.2769, 0.6169], ["O", 0.4858, 0.1211, 0.6], ["O", 0.574, 0.1622, 0.8431], ["Zr", 0.6222, 0.9957, 0.8713], ["Sn", 0.7031, 0.5977, 0.0412], ["O", 0.8922, 0.3675, 0.6649], ["O", 0.173, 0.6442, 0.9722], ["O", 0.8917, 0.1839, 0.1208], ["O", 0.5384, 0.1706, 0.3392], ["O", 0.5825, 0.7135, 0.5962], ["O", 0.8375, 0.1289, 0.5449], ["Sn", 0.7622, 0.073, 0.1667], ["Zr", 0.4954, 0.5343, 0.5597], ["O", 0.458, 0.583, 0.7254], ["O", 0.8293, 0.9012, 0.1899], ["O", 0.5377, 0.5587, 0.0125], ["O", 0.605, 0.984, 0.2065], ["O", 0.3872, 0.7404, 0.1376], ["O", 0.2939, 0.1725, 0.4765], ["Zr", 0.7348, 0.4501, 0.7208], ["O", 0.353, 0.2386, 0.227], ["O", 0.3349, 0.0232, 0.1707], ["Sn", 0.158, 0.1721, 0.764], ["O", 0.7934, 0.3951, 0.3036], ["Zr", 0.3909, 0.6446, 0.3111], ["O", 0.9884, 0.9387, 0.3794], ["O", 0.7802, 0.3016, 0.8457], ["O", 0.4623, 0.2706, 0.0285], ["O", 0.5725, 0.3918, 0.8065], ["O", 0.6715, 0.4871, 0.5552], ["Sn", 0.6312, 0.2996, 0.9531], ["Sn", 0.2647, 0.3429, 0.5093], ["Zr", 0.1852, 0.7738, 0.859], ["Sn", 0.5725, 0.8421, 0.485], ["O", 0.9781, 0.9452, 0.9579], ["Sn", 0.2646, 0.3897, 0.2373], ["O", 0.2224, 0.0238, 0.6959], ["O", 0.5362, 0.8835, 0.7816], ["O", 0.2589, 0.7355, 0.7006], ["O", 0.7066, 0.6339, 0.2187], ["O", 0.7699, 0.0421, 0.7644], ["Sn", 0.0597, 0.4304, 0.6848], ["O", 0.833, 0.6182, 0.6757], ["Zr", 0.7247, 0.5356, 0.3765], ["O", 0.2208, 0.6918, 0.3531], ["O", 0.8792, 0.6787, 0.0152]]}, "structure_after_r2scan": {"lattice_angstrom": [[11.505, -0.377, -0.028], [-0.377, 11.493, -0.142], [-0.028, -0.142, 11.274]], "sites_fractional": [["O", 0.6737, 0.2684, 0.6255], ["O", 0.4146, 0.879, 0.5741], ["O", 0.3756, 0.6578, 0.5038], ["O", 0.1125, 0.8653, 0.1665], ["O", 0.6636, 0.7759, 0.0495], ["O", 0.3742, 0.7519, 0.9002], ["O", 0.0218, 0.79, 0.7853], ["Zr", 0.1278, 0.8456, 0.3393], ["Zr", 0.6507, 0.1558, 0.4722], ["O", 0.7536, 0.5506, 0.8717], ["Sn", 0.8533, 0.3602, 0.1582], ["O", 0.1915, 0.1408, 0.9352], ["O", 0.4315, 0.3638, 0.5784], ["Zr", 0.8442, 0.9773, 0.4496], ["Zr", 0.2325, 0.1225, 0.304], ["O", 0.8561, 0.6488, 0.423], ["Sn", 0.9374, 0.7095, 0.5641], ["O", 0.3491, 0.5274, 0.1708], ["O", 0.6465, 0.1926, 0.0917], ["O", 0.982, 0.4544, 0.0894], ["Sn", 0.8336, 0.1971, 0.7113], ["Sn", 0.372, 0.8825, 0.0464], ["Sn", 0.6559, 0.819, 0.2285], ["O", 0.1004, 0.1042, 0.1978], ["O", 0.0386, 0.5604, 0.8278], ["O", 0.7728, 0.1017, 0.3427], ["Sn", 0.8304, 0.8573, 0.0226], ["O", 0.5036, 0.7967, 0.3301], ["O", 0.0409, 0.5677, 0.5707], ["O", 0.2545, 0.9646, 0.3968], ["Sn", 0.4396, 0.7551, 0.7179], ["O", 0.487, 0.0057, 0.0015], ["O", 0.3329, 0.2472, 0.7785], ["O", 0.2993, 0.4544, 0.926], ["Zr", 0.3849, 0.5975, 0.9999], ["O", 0.8047, 0.8163, 0.8453], ["Sn", 0.3322, 0.0254, 0.5604], ["O", 0.2276, 0.4839, 0.6126], ["O", 0.2216, 0.8943, 0.9533], ["Sn", 0.308, 0.2831, 0.9548], ["O", 0.0942, 0.7778, 0.5141], ["O", 0.327, 0.4629, 0.3894], ["O", 0.7464, 0.0046, 0.9992], ["Zr", 0.1186, 0.0037, 0.0582], ["Sn", 0.9148, 0.9413, 0.773], ["Sn", 0.2042, 0.6461, 0.5366], ["Sn", 0.8934, 0.6628, 0.8429], ["O", 0.5411, 0.5723, 0.3833], ["O", 0.8854, 0.8749, 0.6043], ["O", 0.6547, 0.9952, 0.5259], ["Zr", 0.1117, 0.4658, 0.9754], ["O", 0.9882, 0.1079, 0.7539], ["Sn", 0.4977, 0.2582, 0.701], ["Zr", 0.4899, 0.1311, 0.1659], ["O", 0.7235, 0.8351, 0.3954], ["O", 0.1002, 0.3415, 0.8361], ["O", 0.7201, 0.4207, 0.0655], ["O", 0.1915, 0.34, 0.0835], ["O", 0.1684, 0.2943, 0.3514], ["O", 0.1249, 0.2776, 0.6145], ["O", 0.4842, 0.1216, 0.588], ["O", 0.5665, 0.1649, 0.8352], ["Zr", 0.6182, 0.0069, 0.8726], ["Sn", 0.7045, 0.5987, 0.043], ["O", 0.8957, 0.3687, 0.6694], ["O", 0.1882, 0.6318, 0.9902], ["O", 0.8846, 0.1994, 0.1337], ["O", 0.5474, 0.1715, 0.3333], ["O", 0.5798, 0.7198, 0.602], ["O", 0.8412, 0.1319, 0.547], ["Sn", 0.7574, 0.0781, 0.1664], ["Zr", 0.4919, 0.5385, 0.5635], ["O", 0.4524, 0.5859, 0.7305], ["O", 0.8225, 0.9106, 0.1931], ["O", 0.5412, 0.5531, 0.0076], ["O", 0.5996, 0.9829, 0.2037], ["O", 0.3916, 0.7398, 0.1363], ["O", 0.2859, 0.1696, 0.4789], ["Zr", 0.7396, 0.4463, 0.7148], ["O", 0.3547, 0.2341, 0.2272], ["O", 0.3224, 0.0195, 0.1584], ["Sn", 0.157, 0.173, 0.7561], ["O", 0.787, 0.4089, 0.3097], ["Zr", 0.3903, 0.6456, 0.3131], ["O", 0.9947, 0.9382, 0.3859], ["O", 0.7786, 0.2999, 0.8479], ["O", 0.4627, 0.271, 0.0278], ["O", 0.577, 0.3922, 0.8021], ["O", 0.6655, 0.4939, 0.5578], ["Sn", 0.6291, 0.303, 0.9502], ["Sn", 0.262, 0.3397, 0.5102], ["Zr", 0.1787, 0.7447, 0.8588], ["Sn", 0.5702, 0.8448, 0.4914], ["O", 0.9741, 0.9538, 0.9588], ["Sn", 0.2729, 0.3828, 0.2368], ["O", 0.2161, 0.0271, 0.6862], ["O", 0.5398, 0.8839, 0.7845], ["O", 0.2557, 0.7262, 0.7002], ["O", 0.7022, 0.6405, 0.221], ["O", 0.7706, 0.0394, 0.7678], ["Sn", 0.0636, 0.434, 0.6851], ["O", 0.8422, 0.6144, 0.6794], ["Zr", 0.7199, 0.5488, 0.3795], ["O", 0.2191, 0.6872, 0.3519], ["O", 0.8787, 0.6871, 0.0237]]}, "run_times": ["r²SCAN and HSE06 on the channel's crystal in our DFT code (8 atoms): 8 s on 16 vCPUs (Intel Xeon).", "melt, quench and vibrations of the glass with PET-MAD, 6 runs (105 atoms): 2,007 to 2,516 s each on 4 vCPUs (AMD EPYC).", "r²SCAN relaxation of the glass in our DFT code, 6 runs (105 atoms): 172 to 466 s each on 16 vCPUs (AMD EPYC, Intel Xeon).", "levels of the glass in our DFT code, once with HSE06 and twice with dielectric-dependent PBE0, 6 runs (105 atoms): 337 to 797 s each on 16 vCPUs (AMD EPYC, Intel Xeon).", "melt and quench of the insulator on the channel with PET-MAD, 10 runs (279 atoms): 1,041 to 1,678 s each on 16 vCPUs (AMD EPYC).", "r²SCAN relaxation of the stack in our DFT code, 10 runs (375 atoms): 223 to 740 s each on 16 vCPUs (Intel Xeon)."]}